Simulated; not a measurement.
{"formula": "Ag6AuGa", "space_group": "P4/mmm", "property": "relaxed structure and formation energy", "method": {"name": "r²SCAN", "program": "dft", "known_error": "On alloys and other crystals with few anions or none in our tests, it missed measured formation enthalpies by 0.05 eV per atom and volumes by 1.5% on average. Its competing phases and elements may have used any of our builds. Put on one zero, their energies agreed within 0.13 meV per atom in nine of ten, but about one magnetic run in fifty ended in another state."}, "notes": ["A learned potential took the relaxation's first steps, and DFT finished it. No distortion of lower symmetry was looked for, except any that an order of spins or orbitals brings, so the crystal may be unstable against one.", "The values with spin–orbit coupling rest on a further run, with no atom moved. All the others leave it out.", "The hull is built from a list of measured and predicted phases of these elements, in the same method. Most of those were relaxed by a learned potential and then loosely by DFT, which in a few left the potential's cell as it was.", "In our tests the cohesive energies of 22 transition metals missed by 0.4 eV per atom on average, and a compound carries its elements' errors in proportion.", "The states at the Fermi level are averaged over about 0.1 eV.", "A label such as Ag1 counts that element's sites, in the structure's order.", "The formation energy is relative to fcc Ag, fcc Au and α-Ga.", "Our list of phases has no other structure of this formula, so none was compared."], "values": {"formation_energy_eV_per_atom": -0.02, "energy_above_hull_meV_per_atom": 39, "cohesive_energy_eV_per_atom": 2.95, "band_gap_eV": 0.0, "states_at_fermi_level_per_eV_per_atom": 0.25, "unenhanced_sommerfeld_coefficient_mJ_per_K2_per_mol_of_atoms": 0.58, "density_g_per_cm3": 11.07, "volume_Å3_per_atom": 17.14, "magnetic_order": "none", "formation_energy_with_spin_orbit_eV_per_atom": -0.019, "band_gap_with_spin_orbit_eV": 0.0, "states_at_fermi_level_with_spin_orbit_per_eV_per_atom": 0.25, "dimensions_of_bonding": 3, "is_polar": false, "nearest_neighbours_Å": {"Ag–Ga": 2.86, "Ag–Ag": 2.88, "Ag–Au": 2.9}, "neighbours": {"Ag1": "8 Ag at 2.88 Å, 2 Au at 2.92 Å and 2 Ga at 2.92 Å [cuboctahedron]", "Ag2": "2 Ga at 2.86 Å, 8 Ag (6 at 2.88 and 2 at 2.96 Å) and 2 Au at 2.90 Å [cuboctahedron]", "Au": "12 Ag (8 at 2.90 and 4 at 2.92 Å) [cuboctahedron]", "Ga": "12 Ag (8 at 2.86 and 4 at 2.92 Å) [cuboctahedron]"}, "lowest_mixture_of_other_formulas": [{"formula": "Ag8Au", "space_group": "I4/mmm", "share_of_atoms": 0.562, "formation_energy_eV_per_atom": -0.03, "structure_is_from": "Alexandria"}, {"formula": "Ag", "share_of_atoms": 0.25}, {"formula": "AuGa2", "space_group": "Fm-3m", "share_of_atoms": 0.188, "formation_energy_eV_per_atom": -0.225, "structure_is_from": "the Materials Project"}], "energy_above_that_mixture_meV_per_atom": 39}, "structure": {"cell": {"a": 5.838, "c": 4.024}, "sites": [["Ag", "2e", 0, 0.5, 0.5], ["Ag", "4j", 0.2531, 0.2531, 0], ["Au", "1b", 0, 0, 0.5], ["Ga", "1d", 0.5, 0.5, 0.5]], "relaxed_in": "r²SCAN", "before_relaxation": {"source": "a calculated one from the Alexandria database", "space_group": "P4/mmm", "cell": {"a": 5.845, "c": 4.148}, "sites": [["Ag", "2e", 0, 0.5, 0.5], ["Ag", "4j", 0.252, 0.252, 0], ["Au", "1b", 0, 0, 0.5], ["Ga", "1d", 0.5, 0.5, 0.5]]}}, "notes_on_the_results": {"notes": ["No lower state came from starting with parallel spins."]}, "run_times": {"relaxation_and_ground_state": ["The learned potential PET-MAD, first guess at the structure, which DFT may not use (8 atoms): 13 s on 4 vCPUs (AMD EPYC).", "r²SCAN single point, 5 runs (8 atoms): from 8 s (72 k-points, spin-polarised) to 15 s (648 k-points) on 4 vCPUs (AMD EPYC), summing to 53 s.", "r²SCAN relaxation (8 atoms, 300 k-points, 4 steps): 12 s on 4 vCPUs (AMD EPYC).", "r²SCAN relaxation (8 atoms, 648 k-points, 5 steps): 11 s on 16 vCPUs (AMD EPYC).", "r²SCAN single point with band energies (8 atoms, 320 k-points, bands at 163 k-points): 18 s on 4 vCPUs (AMD EPYC).", "r²SCAN single point with density of states (8 atoms, 175 k-points, 1,400-point k-mesh for the density of states): 14 s on 4 vCPUs (AMD EPYC).", "r²SCAN+SOC single point with density of states (8 atoms, 175 k-points, 1,400-point k-mesh for the density of states): 22 s on 16 vCPUs (AMD EPYC).", "Together these used 16 vCPU-minutes."]}}